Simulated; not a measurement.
{"formula": "Ga2O3", "space_group": "R-3", "property": "refractive index and optical absorption", "method": {"name": "r²SCAN by independent particles, moved to HSE06's gap, without excitons, local fields, phonons or spin–orbit coupling", "program": "dft", "known_error": "In our tests on 54 crystals with direct gaps over 1.2 eV, it missed the refractive index measured below the gap by 3% on average, while Abbe numbers were about a quarter too high, and absorption near the edge was often only half the measured."}, "notes": ["The remaining notes are on the crystal's structure and ground state.", "The gap in r²SCAN is typically 20 to 30% too narrow, by our tests."], "caution": "The crystal's structure or ground state is in some doubt; see the notes after the results.", "structure": {"cell": {"a": 5.024, "c": 13.85}, "sites": [["Ga", "3a", 0, 0, 0], ["Ga", "3b", 0, 0, 0.5], ["Ga", "6c", 0, 0, 0.2005], ["O", "18f", 0.0145, 0.3133, 0.0913]], "relaxed_in": "r²SCAN", "starting_structure": "a calculated one from the Alexandria database"}, "values": {"refractive_index_at_long_wavelengths": 1.89, "electronic_permittivity": 3.58, "refractive_index_at_589_nm": 1.92, "refractive_index_at_589_nm_by_polarisation": {"across c": 1.94, "along c": 1.89}, "birefringence_at_long_wavelengths": 0.046, "birefringence_at_589_nm": 0.048, "abbe_number": 48, "onset_of_direct_absorption_at_1_per_μm_eV": 4.87, "onset_above_band_gap_eV": 0.25, "onset_of_direct_absorption_at_10_per_μm_eV": 5.66, "direct_absorption_at_589_nm_per_μm": 0, "efficiency_of_an_ideal_solar_cell_0.5_μm_thick_by_direct_absorption_percent": 0.0}, "measured": ["Measured on Ga2O3 (β, C2/m): electronic permittivity 3.57.", "Measured on Ga2O3 (C2/m): electronic permittivity 3.72 (square of refractive index).", "Measured on Ga2O3 (C2/m): electronic permittivity 3.61.", "Measured on Ga2O3 (β, C2/m): refractive index 1.95 (at 589 nm).", "Measured on Ga2O3 (β, C2/m): refractive index 1.89.", "Measured on Ga2O3 (C2/m): refractive index 1.92 (at 589 nm).", "Measured on Ga2O3 (β, C2/m): refractive index 1.95 (at 800 nm, approximate, anisotropy very small).", "Measured on Ga2O3 (C2/m): refractive index 1.93.", "Measured on Ga2O3 (C2/m): refractive index 1.84 (single crystal, at 980 nm, lower of two values)."], "ground_state": {"method": "r²SCAN", "program": "dft", "energy_above_hull_meV_per_atom": 88, "magnetic_order": "none"}, "notes_on_the_results": {"notes": ["Every transition is moved up by 1.09 eV, which makes the least direct gap 4.85 eV, as in HSE06. The band gap in HSE06 is 4.61 eV, and without phonons nothing is absorbed between the two.", "The transition across r²SCAN's least direct gap, at Γ, is forbidden or nearly so: its Kane energy 2|p|²/m is under 0.01 eV. The first transition at that point whose mean Kane energy is 1 eV or more lies 0.03 eV higher.", "Up to 12 eV, the mean ε₂, smoothed by 0.1 eV, has peaks of 3.8 at 8.8 eV and 5.0 at 10.8 eV.", "The onsets share the error of HSE06's gap. In our tests on crystals other than halides to which it gave 4 to 6 eV, HSE06 missed 14 measured band gaps by 0.4 eV on average, nearly always too narrow, and 28 edges of absorption by as much, either way.", "The remaining notes are on the crystal's structure and ground state.", "The crystal lies 88 meV per atom above another structure of this formula, a measured one (COD 2004987) in space group C2/m."]}, "run_times": {"this_property": ["HSE06 single point with band energies (10 atoms, 4×4×4 k-mesh, bands at 1 k-point): 10 s on 16 vCPUs (AMD EPYC).", "r²SCAN single point with independent-particle optics (10 atoms, 196 k-points, 70 bands, k·p interpolation between the k-points): 26 s on 4 vCPUs (AMD EPYC).", "r²SCAN single point with independent-particle optics (10 atoms, 196 k-points, 1 k-point for the optics, 16 empty bands): 8 s on 4 vCPUs (AMD EPYC).", "Together these used 4.9 vCPU-minutes."]}}